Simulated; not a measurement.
{"formula": "RbCuZrSe3", "space_group": "Cmcm", "property": "relaxed structure and ground state", "method": {"name": "AM05", "program": "VASP 6.6.1", "in_general": "The crystal is relaxed with density functional theory in VASP, a plane-wave PAW code, using AM05, a GGA functional, with spin. DFT starts from a learned potential's guess (PET-MAD or PET-OMat) where that lies near the starting structure, and from the starting structure too where the guess goes far. A few collinear magnetic orders are tried wherever a moment survives, and the relaxation keeps the starting symmetry unless such an order lowers it. All this is at 0 K, for perfectly ordered crystals, without zero-point energy, spin–orbit coupling, a Hubbard U or long-range dispersion forces. VASP gives the energies, forces and stresses, and our own optimiser moves the atoms and the cell, with the stress corrected for the finite cutoff."}, "structure": {"cell": {"a": 3.872, "b": 15.447, "c": 10.092}, "sites": [["Rb", "4c", 0, 0.2518, 0.25], ["Cu", "4c", 0, 0.5296, 0.25], ["Zr", "4a", 0, 0, 0], ["Se", "4c", 0, 0.9354, 0.25], ["Se", "8f", 0, 0.3834, 0.554]], "relaxed_in": "AM05", "starting_structure": "a calculated one from the Alexandria database", "before_relaxation": {"space_group": "Cmcm", "cell": {"a": 3.933, "b": 15.591, "c": 10.269}, "sites": [["Rb", "4c", 0, 0.2526, 0.25], ["Cu", "4c", 0, 0.5312, 0.25], ["Zr", "4a", 0, 0, 0], ["Se", "4c", 0, 0.9361, 0.25], ["Se", "8f", 0, 0.3829, 0.5531]]}}, "values": {"volume_Å3_per_atom": 25.15, "density_g_per_cm3": 5.25, "band_gap_eV": 0.19, "least_direct_gap_eV": 0.19, "magnetic_order": "none"}, "notes_on_the_results": {"notes": ["Relaxed RbCuZrSe₃: space group Cmcm, 12 atoms in the primitive cell, 25.15 Å³ per atom, 5.25 g/cm³", "Neighbours: Rb has 8 Se (2 at 3.43, 4 at 3.47 and 2 at 3.68 Å). Cu has 4 Se (2 at 2.39 and 2 at 2.42 Å) and 4 Zr at 3.21 Å [CuSe₄ tetrahedron]. Zr has 6 Se (4 at 2.70 and 2 at 2.71 Å) and 4 Cu at 3.21 Å [ZrSe₆ octahedron, angles 87 to 93°]. Se1 has 2 Cu at 2.42 Å (106° apart), 2 Zr at 2.71 Å and 2 Rb at 3.43 Å. Se2 has 1 Cu at 2.39 Å, 2 Zr at 2.70 Å and 3 Rb (2 at 3.47 and 1 at 3.68 Å). The shortest Rb–Rb distance is 3.87 Å, Cu–Cu 3.87 Å, Zr–Zr 3.87 Å and Rb–Cu 3.94 Å.", "Elemental Zr couldn't be calculated in AM05, so there is no formation energy.", "Magnetism: no moments survive from a start with parallel spins.", "Band gap (AM05): 0.19 eV, direct, at Γ."]}, "run_times": {"this_calculation": ["The learned potential PET-MAD, first guess at the structure, which DFT may not use (12 atoms): 10 s on 4 vCPUs (Intel Xeon).", "VASP, AM05 single point, 3 runs (12 atoms): from 2.0 min (81 k-points) to 18 min (20 k-points, spin-polarised, light settings) on 16 vCPUs (AMD EPYC), summing to 23 min.", "The learned potential PET-OMat, finite-difference Hessian to precondition DFT's relaxation (12 atoms): 8 s on 4 vCPUs (Intel Xeon).", "VASP, AM05 relaxation (12 atoms, 48 k-points, 4 steps): 4.2 min on 16 vCPUs (AMD EPYC).", "VASP, AM05 single point with band energies (12 atoms, 80 k-points, bands at 107 k-points): 4.2 min on 16 vCPUs (AMD EPYC).", "Together these used 8.3 vCPU-hours."]}}